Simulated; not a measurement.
{"formula": "TlCaCuCl4", "space_group": "P2_1/m", "property": "Bader charges", "method": {"name": "r²SCAN+rVV10, with Bader's analysis of the density", "program": "our DFT code", "known_error": "In our tests on over 100 crystals, our DFT code's and VASP's mean charges of an element differed by 0.01 e in the median, and by about 0.3 e at most, in perchlorates, where our DFT code's match a calculation with all the electrons."}, "notes": ["A Bader charge is not an oxidation state: in a salt it's usually smaller, and in an alloy it also counts how the atoms share the space.", "Our own script averages the atoms' charges, and gives any maximum of the density on a bond between two like atoms of a non-metal or metalloid to those atoms.", "The values leave out spin–orbit coupling.", "The remaining notes are on the crystal's structure and ground state.", "r²SCAN binds monovalent Cu in halides too weakly against divalent Cu and the metal, by 0.3 to 0.5 eV for each Cu atom in our tests against measurement. So it makes the real CuCl, CuBr and CuI unstable, and halides with less Cu too stable.", "r²SCAN+rVV10 puts Cu's and Ag's filled d levels too high, so such a compound's gap is typically 1 to 2 eV too narrow, and can close.", "With spin–orbit coupling a gap in r²SCAN+rVV10 is usually too narrow, so it needn't be nearer the real one than the gap without."], "values": {"mean_charges_e": {"Tl": 0.77, "Ca": 1.6, "Cu": 0.61, "Cl": -0.74}, "mean_basin_volumes_Å3": {"Tl": 30.6, "Ca": 13.4, "Cu": 13.3, "Cl": 28.6}}, "structure": {"cell": {"a": 6.321, "b": 6.761, "c": 8.638, "beta": 111.32}, "sites": [["Tl", "2e", 0.2625, 0.25, 0.4394], ["Ca", "2e", 0.273, 0.25, 0.9433], ["Cu", "2e", 0.709, 0.25, 0.7979], ["Cl", "2e", 0.9162, 0.25, 0.6366], ["Cl", "2e", 0.9498, 0.25, 0.0785], ["Cl", "4f", 0.468, 0.5107, 0.7867]], "relaxed_in": "r²SCAN+rVV10", "starting_structure": "a calculated one from the Alexandria database"}, "ground_state": {"method": "r²SCAN+rVV10", "program": "our DFT code", "energy_above_hull_meV_per_atom": 35, "magnetic_order": "none"}, "run_times": {"this_property": ["Our DFT code, r²SCAN+rVV10 single point with Bader charges (14 atoms, 120 k-points): 24 s on 16 vCPUs (Intel Xeon)."]}}